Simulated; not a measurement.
{"formula": "CeB12H12", "space_group": "P31c", "property": "electric field gradients and quadrupole couplings", "method": {"name": "r²SCAN", "program": "dft", "known_error": "In our tests on 74 crystals, none a known magnet or with a U, 83 quadrupole couplings lay typically 10% from the measured ones, but small ones can be far off, and in four salts with nearly degenerate d orbitals Fe's Mössbauer splittings were mostly 1.6 to 3 times too large."}, "notes": ["The gradients are for atoms at rest. Vzz is the tensor's principal value of largest size. A coupling is the size of eQVzz/h, for the isotope's tabulated quadrupole moment Q (Stone, IAEA, INDC(NDS)-0833, 2021). A site's number counts its element's sites in the structure's order.", "Spin–orbit coupling is left out, which can move the gradients at and beside Ce. In our tests it moved some heavy elements' by next to nothing, and Bi's in Bi₂Se₃ by over half.", "Our tests had no ²H.", "The remaining notes are on the crystal's structure and ground state.", "r²SCAN leaves the 4f electron of trivalent Ce at the Fermi level, which can make an insulator a metal. A partly filled 4f shell has several states in r²SCAN, and a calculation can end in one that is up to 0.1 eV per atom above the lowest.", "Beside the open 4f shell of trivalent Ce, Eu or Yb, the gap in r²SCAN usually opens at the 4f levels, and was 4 to 8 times too narrow in our tests on five oxides.", "r²SCAN can choose the wrong magnetic order, or give one to a crystal that really has none."], "caution": "The crystal's structure or ground state is in some doubt; see the notes after the results.", "structure": {"cell": {"a": 7.023, "c": 11.398}, "sites": [["Ce", "2b", "1/3", "2/3", -0.0029], ["B", "6c", 0.0716, 0.4713, 0.3422], ["B", "6c", 0.136, 0.7323, 0.3982], ["B", "6c", 0.1718, 0.5445, 0.487], ["B", "6c", 0.2127, 0.7083, 0.2528], ["H", "6c", -0.0024, 0.7786, 0.4205], ["H", "6c", 0.0613, 0.458, 0.5721], ["H", "6c", 0.1134, 0.447, 0.8174], ["H", "6c", 0.1261, 0.7395, 0.1697]], "relaxed_in": "r²SCAN", "starting_structure": "a guess, made by putting other elements into another crystal's structure, and relaxing or resizing it with learned potentials"}, "values": {"sites": {"Ce": {"Vzz_1e21_V_per_m2": null}, "B1": {"Vzz_1e21_V_per_m2": -0.66, "asymmetry": 0.22, "Vzz_axis": "towards a neighbouring H", "isotope": "11B", "quadrupole_coupling_size_MHz": 0.652, "highest_NQR_line_MHz": 0.328}, "B2": {"Vzz_1e21_V_per_m2": -0.94, "asymmetry": 0.16, "Vzz_axis": "towards a neighbouring H", "isotope": "11B", "quadrupole_coupling_size_MHz": 0.92, "highest_NQR_line_MHz": 0.462}, "B3": {"Vzz_1e21_V_per_m2": -0.69, "asymmetry": 0.15, "Vzz_axis": "towards a neighbouring H", "isotope": "11B", "quadrupole_coupling_size_MHz": 0.682, "highest_NQR_line_MHz": 0.342}, "B4": {"Vzz_1e21_V_per_m2": -0.7, "asymmetry": 0.07, "Vzz_axis": "towards a neighbouring H", "isotope": "11B", "quadrupole_coupling_size_MHz": 0.692, "highest_NQR_line_MHz": 0.346}, "H1": {"Vzz_1e21_V_per_m2": 1.95, "asymmetry": 0.05, "isotope": "2H", "quadrupole_coupling_size_MHz": 0.135, "highest_NQR_line_MHz": 0.103}, "H2": {"Vzz_1e21_V_per_m2": 1.93, "asymmetry": 0.1, "isotope": "2H", "quadrupole_coupling_size_MHz": 0.134, "highest_NQR_line_MHz": 0.104}, "H3": {"Vzz_1e21_V_per_m2": 1.91, "asymmetry": 0.11, "isotope": "2H", "quadrupole_coupling_size_MHz": 0.132, "highest_NQR_line_MHz": 0.102}, "H4": {"Vzz_1e21_V_per_m2": 1.9, "asymmetry": 0.09, "isotope": "2H", "quadrupole_coupling_size_MHz": 0.132, "highest_NQR_line_MHz": 0.101}}}, "ground_state": {"method": "r²SCAN", "program": "dft", "energy_above_hull_meV_per_atom": 0, "magnetic_order": "ferromagnetic", "kind_of_order_is_decided_in_this_method": false}, "notes_on_the_results": {"notes": ["In 10²¹ V/m², Vzz comes out as −9.18 (asymmetry 0.30) at Ce. That isn't given as a value, since the f shell may be partly filled, and this calculation can't be relied on for which of its orbitals are filled.", "The gradients are those of the magnetic state, whose order, uneven filling of the orbitals or slight distortion can give a site a gradient or an asymmetry that the structure's symmetry forbids. Where it makes a site's atoms differ, the largest is given. Vzz runs from −0.66 to −0.59 at B1, from −0.94 to −0.87 at B2, from −0.69 to −0.66 at B3, from −0.70 to −0.64 at B4 and from −9.18 to −5.79 at Ce. An NQR line leaves out the hyperfine field of that order, which would split it.", "The remaining notes are on the crystal's structure and ground state.", "The magnetic order is undecided, since an order that lay near or below parallel spins in rougher runs has no final run on this structure.", "A distortion to a lower symmetry shifts atoms by up to 0.04 Å, which is averaged out in the structure that is given."]}, "run_times": {"this_property": ["r²SCAN single point with electric field gradients, with its SCF unconverged (100 atoms, 48 k-points, spin-polarised): 14 min on 16 vCPUs (AMD EPYC).", "r²SCAN single point with electric field gradients (100 atoms, 48 k-points, spin-polarised): 17 min on 32 vCPUs (AMD EPYC).", "r²SCAN single point, with its SCF unconverged (100 atoms, 48 k-points, spin-polarised): 31 min on 16 vCPUs (Intel Xeon).", "r²SCAN single point (100 atoms, 48 k-points, spin-polarised): 18 min on 32 vCPUs (AMD EPYC).", "Together these used 31 vCPU-hours."]}}